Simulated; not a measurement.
{"material": "Fm-3m Ir(111) on Fm-3m LaH₂(111)", "family": "joints between two conductors", "design": {"substrate": "LaH2", "film": "Ir", "fit": 1}, "method": "Our DFT code. r²SCAN+rVV10 with PAW at 480 eV and a dipole correction, on two stoichiometric slabs that meet at one interface, in vacuum. Each slab is about 12 Å thick. The learned potential PET-MAD, with D3, thins the strained film, relaxes each slab's far face, and searches the placings of a few stored endings. It moves a magnetic metal, and some other magnets, only as a whole, and those thin as a usual metal does. For up to three pairs of endings, DFT then relaxes up to 6 Å on each side of the interface, with the rest of the film rigid, and the same atoms of each slab alone. The values are those of the pair with the highest work of separation less the cost of its two cuts, which is the potential's less what the bare slabs gain in DFT. The crystals were relaxed once beforehand in VASP's r²SCAN+rVV10, and PET-MAD ranked their faces.", "check_against_measurements": {"summary": "The works were compared with published values for 30 pairs. The 6 pairs of solid elements, whose values rest on estimated surface energies, were 0.27 J/m² off (root mean square), but the 24 of a metal on a carbide, nitride or boride, mostly measured as liquid drops and then raised by 28% (the median by which the solid metals' calculated surface energies exceed their liquids' measured surface tensions), were 1.3 J/m² too high on average, and their differences hardly beat predicting none (1.15 against 1.26 J/m²). The work functions of 41 faces, nearly all of elements, were 0.31 eV off, and 0.11 eV too low on average. Works between other compounds, and the distance, are unchecked. About a fifth of the library was added after this comparison: most of its magnets, ordered alloys and semimetals, every crystal of over 24 atoms, and those with Pr, Nd or a noble gas.", "properties": {"work of separation": {"bar": "missed, with an error in a change of 1.18 J/m², against a bar of 0.45 and 1.44 for predicting no change", "least_change_taken_as_resolved": "1.45 J/m²"}, "contact potential": {"bar": "missed, with an error in a change of 0.41 eV, against a bar of 0.30 and 0.82 for predicting no change", "least_change_taken_as_resolved": "0.45 eV"}}}, "no_result": "In the learned potential PET-MAD the two crystals' atoms mix at once, so the search found no abrupt interface."}